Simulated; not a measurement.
{"formula": "Na3Fe(NH3)(CN)5·7H2O", "space_group": "P-1", "property": "Bader charges", "method": {"name": "r²SCAN+rVV10, with Bader's analysis of the density", "program": "our DFT code", "known_error": "In our tests on over 100 crystals, our DFT code's and VASP's mean charges of an element differed by 0.01 e in the median, and by about 0.3 e at most, in perchlorates, where our DFT code's match a calculation with all the electrons."}, "notes": ["Sites are numbered by element in the order of the structure's list, and are given only where an element's atoms differ by 0.05 e or more.", "A Bader charge is not an oxidation state: in a salt it's usually smaller, and in an alloy it also counts how the atoms share the space.", "Our own script averages the atoms' charges, and gives any maximum of the density on a bond between two like atoms of a non-metal or metalloid to those atoms.", "The remaining notes are on the crystal's structure and ground state.", "The gap in r²SCAN+rVV10 is typically 20 to 30% too narrow, by our tests."], "caution": "The crystal's structure or ground state is in some doubt; see the notes after the results.", "values": {"mean_charges_e": {"Na": 0.9, "Fe": 1.08, "C": 0.82, "O": -1.25, "N": -1.48, "H": 0.58}, "charges_of_unlike_sites_e": {"N1": -1.55, "N2": -1.55, "N3": -1.11, "N4": -1.55, "N5": -1.56, "N6": -1.57, "H1": 0.63, "H2": 0.6, "H3": 0.6, "H4": 0.6, "H5": 0.42, "H6": 0.6, "H7": 0.62, "H8": 0.62, "H9": 0.43, "H10": 0.42, "H11": 0.61, "H12": 0.6, "H13": 0.62, "H14": 0.6, "H15": 0.62, "H16": 0.6, "H17": 0.6}, "mean_basin_volumes_Å3": {"Na": 8.6, "Fe": 7.9, "C": 10.1, "O": 19.7, "N": 18.6, "H": 2.3}}, "structure": {"cell": {"a": 8.135, "b": 9.379, "c": 11.165, "alpha": 92.97, "beta": 102.44, "gamma": 114.12}, "sites": [["Na", "2i", 0.0052, 0.0781, 0.2612], ["Na", "2i", 0.0366, 0.3348, 0.9525], ["Na", "2i", 0.3659, 0.1273, 0.6504], ["Fe", "2i", 0.3476, 0.6215, 0.6555], ["C", "2i", 0.1355, 0.4938, 0.7056], ["C", "2i", 0.2304, 0.7537, 0.6028], ["C", "2i", 0.4428, 0.2481, 0.397], ["C", "2i", 0.4465, 0.7381, 0.8095], ["C", "2i", 0.4659, 0.4933, 0.7078], ["O", "2i", 0.0844, 0.1462, 0.6433], ["O", "2i", 0.0808, 0.3161, 0.1735], ["O", "2i", 0.1323, 0.9468, 0.1342], ["O", "2i", 0.2219, 0.6242, 0.0406], ["O", "2i", 0.3111, 0.3431, 0.9359], ["O", "2i", 0.3206, 0.0238, 0.84], ["O", "2i", 0.3357, 0.8698, 0.3312], ["N", "2i", 0.0036, 0.4174, 0.7395], ["N", "2i", 0.1567, 0.8362, 0.5761], ["N", "2i", 0.238, 0.4844, 0.4823], ["N", "2i", 0.3119, 0.1676, 0.4296], ["N", "2i", 0.4556, 0.5835, 0.2561], ["N", "2i", 0.4923, 0.1889, 0.0892], ["H", "2i", 0.0038, 0.1409, 0.5626], ["H", "2i", 0.0245, 0.383, 0.198], ["H", "2i", 0.2158, 1.0191, 0.092], ["H", "2i", 0.0931, 0.2376, 0.6932], ["H", "2i", 0.0971, 0.4407, 0.4536], ["H", "2i", 0.2134, 0.3863, 0.2025], ["H", "2i", 0.2294, 0.7668, 0.3214], ["H", "2i", 0.2188, 0.9299, 0.202], ["H", "2i", 0.2675, 0.3888, 0.4802], ["H", "2i", 0.2896, 0.5461, 0.4163], ["H", "2i", 0.3217, 0.9389, 0.3921], ["H", "2i", 0.306, 0.6818, 0.9919], ["H", "2i", 0.3037, 0.6231, 0.1182], ["H", "2i", 0.3697, 0.9452, 0.8474], ["H", "2i", 0.3744, 0.0871, 0.9225], ["H", "2i", 0.3825, 0.3045, -0.0042], ["H", "2i", 0.3909, 0.391, 0.8825]], "relaxed_in": "r²SCAN+rVV10", "starting_structure": "a measured one from the Crystallography Open Database"}, "ground_state": {"method": "r²SCAN+rVV10", "program": "our DFT code", "energy_above_hull_meV_per_atom": 111, "magnetic_order": "none"}, "notes_on_the_results": {"notes": ["The remaining notes are on the crystal's structure and ground state.", "Its volume ends 6% smaller than in the measured structure from which it began."]}, "run_times": {"this_property": ["Our DFT code, r²SCAN+rVV10 single point with Bader charges (78 atoms, 60 k-points): 64 s on 16 vCPUs (AMD EPYC)."]}}